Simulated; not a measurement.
{"formula": "Ba6SbSe2I3", "space_group": "C2/m", "property": "plasma frequency and Fermi velocity", "method": {"name": "r²SCAN+rVV10", "program": "The DFT code and BoltzTraP2 26.3.1", "known_error": "In our tests on 28 metals, its plasma frequencies missed the measured ones by 13% in the median and were mostly too high, most of all in the magnets Fe and FeSn, at 1.7 and 2.6 times the measured."}, "notes": ["BoltzTraP2 interpolated the bands from 366 irreducible k-points. The sums over the Fermi surface are at 300 K, without spin–orbit coupling. The plasma frequency is Drude's, unscreened. All electrons are taken to have one mean free path λ, which isn't calculated. Correlations that make electrons heavier are left out."], "values": {"plasma_frequency_eV": 2.92, "rms_fermi_velocity_1e5_m_per_s": 6.07, "resistivity_times_mean_free_path_1e-16_ohm_m2": 35.7, "lowest_plasma_frequency_eV": 2.73, "highest_plasma_frequency_eV": 3.02, "resistivity_times_mean_free_path_along_best_axis_1e-16_ohm_m2": 33.9, "resistivity_times_mean_free_path_along_worst_axis_1e-16_ohm_m2": 39.0}, "structure": {"cell": {"a": 8.338, "b": 14.45, "c": 8.53, "beta": 109.02}, "sites": [["Ba", "4i", 0.2685, 0, 0.7812], ["Ba", "8j", 0.2442, 0.1705, 0.2208], ["Sb", "2a", 0, 0, 0], ["Se", "4g", 0, 0.3329, 0], ["I", "2d", 0, 0.5, 0.5], ["I", "4h", 0, 0.1632, 0.5]], "relaxed_in": "r²SCAN+rVV10", "starting_structure": "a calculated one from the Alexandria database"}, "ground_state": {"method": "r²SCAN+rVV10", "program": "dft", "energy_above_hull_meV_per_atom": 0, "magnetic_order": "none"}, "notes_on_the_results": {"notes": ["The plasma frequency is 3.02 eV at 16° from a, 3.01 along b and 2.73 at 16° from the normal to the ab plane, with a root mean square of 2.92. On their own k-mesh, these sums have 0.36 states per eV and atom at the Fermi level.", "The resistivity times λ is 33.9 × 10⁻¹⁶ Ω m² along b, 34.5 at 19° from a and 39.0 at 19° from the normal to the ab plane, with a harmonic mean of 35.7."]}, "run_times": {"this_property": ["r²SCAN+rVV10 single point with band energies, 5 runs (12 atoms, 96 k-points): from 16 s (bands at 55 k-points) to 52 s (bands at 366 k-points) on 16 vCPUs (Intel Xeon), summing to 3.2 min.", "BoltzTraP2, band interpolation and Boltzmann transport, 3 runs (12 atoms, 5 bands): from 2 s (55 irreducible k-points) to 3 s (366 irreducible k-points) on 4 vCPUs (AMD EPYC), summing to 7 s.", "Together these used 51 vCPU-minutes."]}}